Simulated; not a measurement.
{"material": "SrIrIn4", "space_group": "Pmma (51)", "method": "Plane-wave PAW DFT in our DFT code, on a perfect, fully ordered crystal, which may really be disordered, or stable only at another pressure or temperature. The main method, r²SCAN, relaxed it at 0 K within its space group, and searched its primitive cell for a lower electronic or magnetic state. Its Fermi surface is in r²SCAN, PBEsol, LAK (the meta-GGA of Lebeda, Aschebrock and Kümmel), HSE06 and r²SCAN with spin–orbit coupling, all from that structure and any moments, with no further search. Spin–orbit coupling is left out unless it's named. The interpolated bands were cut into sheets at a row of energies, for a thermal mean at 295 K, and Chambers's formula was summed over the electrons' semiclassical orbits on them, without magnetic breakdown. Except in any section on phonons, the scattering isn't calculated. Every state is assumed to have either the same mean free path λ or the same relaxation time, whose size then cancels from the weak-field Hall coefficient.", "definitions": "The Hall tensor R is that of E = (R B) × J, and is negative for electrons. Its mean is a third of its trace. The Hall density is 1/|eR|, from that mean, and counts the carriers only for a single round pocket. ρλ is the resistivity times an equal path, and its mean is that of the mean conductivity. The Hall mobility is the size of the mean R over the mean resistivity, so in an anisotropic metal it mixes directions. It's left out where the anisotropy is extreme, or puts it above the mobility for every choice of axes. The ballistic conductance is per area of the named plane. x lies along a, y in the plane of a and b, and z at right angles to both.", "tests": "Our tests, as shares of a Hall tensor's largest component (or of 0.5e-10 m³/C, if that is more), for assumed scattering: in the main method, finer meshes and sheets moved about 4,000 metals' tensors at 0 K by a median 0.3%, about one in 100 by over 10%, and the worst by 56%. Our own sum over the triangles stands in for the orbits where the usual sheets failed, where ρλ differs over tenfold between directions, or where the tensors at 0 and 295 K lie very far apart. In PBEsol, VASP with BoltzTraP2 repeated 131 cells of up to 8 atoms within a median 2.5% for equal paths and 5% for equal times, though a tenth were over about 20% off, and the worst 73%. The finer settings moved the mean transverse magnetoresistance at 100 T nm by a median 0.3% of itself and up to 20%, where it's over 0.001%. HSE06's k-mesh is twice as coarse as the others', and neither it nor the phonons' meshes were tested.", "lab_check": "Our Hall coefficients missed their lab check, which was fixed beforehand for equal paths. In 15 nonmagnetic compounds at room temperature, two of them silicides and none an aluminide, the main method's differed from the measured ones by a median 59%, with one sign wrong, and 5 of 14 elements' signs were wrong too. For equal times the compounds' differed by 57%, with no sign wrong. With the phonons' own scattering they differed by 39%, with no sign wrong, in the 14 that gave a value. Most of the measurements are of films or were read off figures, and three doubtful ones were left out. Other studies of three of our worst misses, which we looked for only afterwards, differ from those used by up to tenfold and lie nearer to ours, so these figures may overstate our errors up to twofold.", "series": ["Crystals in Pmma with 2+2+4 In, 2 Ir and 2 X in the primitive cell: Hall coefficients"], "doubts": ["Some of these results are doubtful; see the notes after them."], "with_the_phonons'_scattering": "Its phonons weren't calculated, so its stability is unchecked too.", "Hall_coefficient_at_295_K_for_assumed_scattering_1e-10_m3_C": {"r²SCAN": {"equal_mean_free_paths": {"field along a": 8.38, "field along b": 5.92, "field along c": 9.5, "mean": 7.93}, "equal_relaxation_times": {"field along a": 9.97, "field along b": 11.1, "field along c": 6.54, "mean": 9.2}}, "PBEsol": {"equal_mean_free_paths": {"field along a": 8.57, "field along b": 8.24, "field along c": 9.54, "mean": 8.79}, "equal_relaxation_times": {"field along a": 10.1, "field along b": 10.6, "field along c": 6.79, "mean": 9.15}}, "LAK": {"equal_mean_free_paths": {"field along a": 8.35, "field along b": 5.3, "field along c": 9.11, "mean": 7.58}, "equal_relaxation_times": {"field along a": 10.1, "field along b": 11.1, "field along c": 6.7, "mean": 9.27}}, "HSE06": {"equal_mean_free_paths": {"field along a": 8.18, "field along b": 4.67, "field along c": 10.0, "mean": 7.63}, "equal_relaxation_times": {"field along a": 9.07, "field along b": 9.64, "field along c": 6.9, "mean": 8.54}}, "r²SCAN with spin–orbit coupling": {"equal_mean_free_paths": {"field along a": 8.65, "field along b": 2.54, "field along c": 7.58, "mean": 6.26}, "equal_relaxation_times": {"field along a": 10.7, "field along b": 14.5, "field along c": 7.01, "mean": 10.7}}}, "its_mean_for_equal_paths": {"sign": "All 5 methods with a value have it positive, though they share that assumption.", "range_across_methods_1e-10_m3_C": 2.53, "as_percent_of_their_mean_size": 33.0}, "from_that_mean": {"r²SCAN": {"sign": "as of holes", "Hall_density_1e22_per_cm3": 0.787, "Hall_density_per_atom": 0.191, "Hall_mobility_for_each_nm_of_path_cm2_V_s": 2.62}, "PBEsol": {"sign": "as of holes", "Hall_density_1e22_per_cm3": 0.711, "Hall_density_per_atom": 0.172, "Hall_mobility_for_each_nm_of_path_cm2_V_s": 3.03}, "LAK": {"sign": "as of holes", "Hall_density_1e22_per_cm3": 0.823, "Hall_density_per_atom": 0.199, "Hall_mobility_for_each_nm_of_path_cm2_V_s": 2.51}, "HSE06": {"sign": "as of holes", "Hall_density_1e22_per_cm3": 0.818, "Hall_density_per_atom": 0.198, "Hall_mobility_for_each_nm_of_path_cm2_V_s": 2.52}, "r²SCAN with spin–orbit coupling": {"sign": "as of holes", "Hall_density_1e22_per_cm3": 0.998, "Hall_density_per_atom": 0.242, "Hall_mobility_for_each_nm_of_path_cm2_V_s": 1.94}}, "by_band_in_r²SCAN_for_equal_paths": {"about": "The bands near the Fermi level, upwards in energy, but for those with next to no part. Two that a screw axis sticks together on a face of the zone count as one.", "bands": [{"percent_of_the_conductivity": 27.9, "part_of_the_mean_Hall_coefficient_1e-10_m3_C": 6.52}, {"percent_of_the_conductivity": 72.1, "part_of_the_mean_Hall_coefficient_1e-10_m3_C": 1.42}]}, "magnetoresistance": {"about": "The rise of the resistivity in a field, in % and to no finer than 0.001, for equal paths. It depends only on the field times the path. A mean is over fields and currents along x, y and z. These values have no lab check.", "transverse_mean": {"r²SCAN": {"100 T nm": 1.7, "1000 T nm": 51.0}, "PBEsol": {"100 T nm": 1.9, "1000 T nm": 54.0}, "LAK": {"100 T nm": 1.5, "1000 T nm": 49.0}, "HSE06": {"100 T nm": 1.7, "1000 T nm": 47.0}, "r²SCAN with spin–orbit coupling": {"100 T nm": 2.0, "1000 T nm": 58.0}}, "longitudinal_mean": {"r²SCAN": {"100 T nm": 0.51, "1000 T nm": 9.1}, "PBEsol": {"100 T nm": 0.54, "1000 T nm": 9.2}, "LAK": {"100 T nm": 0.47, "1000 T nm": 8.8}, "HSE06": {"100 T nm": 0.52, "1000 T nm": 9.1}, "r²SCAN with spin–orbit coupling": {"100 T nm": 0.43, "1000 T nm": 9.2}}, "in_r²SCAN_at_100_T_nm": {"field along x": {"current along x": 0.72, "current along y": 0.44, "current along z": 1.2}, "field along y": {"current along x": 2.5, "current along y": 0.21, "current along z": 1.5}, "field along z": {"current along x": 3.7, "current along y": 0.67, "current along z": 0.6}}}, "Fermi_surface": {"r²SCAN": {"rho_lambda_1e-16_ohm_m2": {"along a": 36.8, "along b": 21.3, "along c": 40.0, "mean": 30.3}, "mean_speed_1e5_m_s": 7.22, "ballistic_conductance_1e15_S_m2": {"(001)": 0.197, "(100)": 0.207, "(010)": 0.297, "(110)": 0.291, "(101)": 0.211, "(011)": 0.286, "(111)": 0.282}}, "PBEsol": {"rho_lambda_1e-16_ohm_m2": {"along a": 32.5, "along b": 21.5, "along c": 38.3, "mean": 29.0}, "mean_speed_1e5_m_s": 6.69, "ballistic_conductance_1e15_S_m2": {"(001)": 0.207, "(100)": 0.227, "(010)": 0.297, "(110)": 0.298, "(101)": 0.226, "(011)": 0.288, "(111)": 0.289}}, "LAK": {"rho_lambda_1e-16_ohm_m2": {"along a": 37.3, "along b": 21.2, "along c": 39.3, "mean": 30.2}, "mean_speed_1e5_m_s": 7.36, "ballistic_conductance_1e15_S_m2": {"(001)": 0.198, "(100)": 0.205, "(010)": 0.297, "(110)": 0.291, "(101)": 0.211, "(011)": 0.287, "(111)": 0.282}}, "HSE06": {"rho_lambda_1e-16_ohm_m2": {"along a": 38.7, "along b": 21.0, "along c": 38.8, "mean": 30.2}, "mean_speed_1e5_m_s": 8.15, "ballistic_conductance_1e15_S_m2": {"(001)": 0.2, "(100)": 0.201, "(010)": 0.3, "(110)": 0.291, "(101)": 0.21, "(011)": 0.289, "(111)": 0.283}}, "r²SCAN with spin–orbit coupling": {"rho_lambda_1e-16_ohm_m2": {"along a": 46.2, "along b": 21.4, "along c": 40.3, "mean": 32.2}, "mean_speed_1e5_m_s": 6.77, "ballistic_conductance_1e15_S_m2": {"(001)": 0.193, "(100)": 0.173, "(010)": 0.29, "(110)": 0.279, "(101)": 0.194, "(011)": 0.28, "(111)": 0.271}}}, "at_0_K": {"Hall_coefficient_1e-10_m3_C": {"r²SCAN": {"equal_mean_free_paths": {"field along a": 8.44, "field along b": 6.14, "field along c": 9.02, "mean": 7.87}, "equal_relaxation_times": {"field along a": 9.98, "field along b": 11.1, "field along c": 6.34, "mean": 9.13}}}, "largest_change_of_a_component_with_finer_meshes_and_sheets_in_r²SCAN": {"equal_mean_free_paths": {"1e-10_m3_C": 0.019, "percent_of_the_largest_component": 0.2}, "equal_relaxation_times": {"1e-10_m3_C": 0.019, "percent_of_the_largest_component": 0.2}}}, "copper_calculated_likewise": {"Hall_coefficient_at_295_K_1e-10_m3_C": {"with_the_phonons'_scattering": {"r²SCAN": -0.399, "PBEsol": -0.389, "RPBE": -0.477}, "equal_mean_free_paths": {"r²SCAN": -0.357, "PBEsol": -0.358, "LAK": -0.35, "HSE06": -0.375}, "equal_relaxation_times": {"r²SCAN": -0.452, "PBEsol": -0.453, "LAK": -0.444, "HSE06": -0.472}}, "transverse_magnetoresistance_at_100_T_nm_percent": {"r²SCAN": 0.027, "PBEsol": 0.027, "LAK": 0.027, "HSE06": 0.028}}, "structure_in_r²SCAN": {"conventional_cell": {"lengths_A": [8.6959, 4.3442, 7.6988], "angles_deg": [90.0, 90.0, 90.0]}, "primitive_vectors_A": [[8.6959, 0.0, 0.0], [0.0, 4.3442, 0.0], [0.0, 0.0, 7.6988]], "fractional_sites": [["Sr", 0.25, 0.0, 0.3951], ["Sr", 0.75, 0.0, 0.6049], ["Ir", 0.25, 0.0, 0.8109], ["Ir", 0.75, 0.0, 0.1891], ["In", 0.0, 0.0, 0.0], ["In", 0.5, 0.0, 0.0], ["In", 0.25, 0.5, 0.059], ["In", 0.75, 0.5, 0.941], ["In", 0.0669, 0.5, 0.6918], ["In", 0.4331, 0.5, 0.6918], ["In", 0.9331, 0.5, 0.3082], ["In", 0.5669, 0.5, 0.3082]]}, "notes_on_the_results": {"doubts": ["In HSE06 the program warned of a possible lower state, with a gap or unpaired spins, though true metals can get that warning too. None was searched for."]}, "run_times": ["r²SCAN relaxation of the crystal, with a search for lower electronic states, in our DFT code (12 atoms): 493 s on 32 vCPUs (Intel Xeon).", "r²SCAN Fermi sheets at 295 K, with their orbits in a magnetic field, in our DFT code (12 atoms): 147 s on 16 vCPUs (Intel Xeon).", "r²SCAN Fermi sheets at 0 K, with their orbits in a magnetic field, in our DFT code, 2 runs (12 atoms): 30 to 117 s each on 16 vCPUs (AMD EPYC, Intel Xeon).", "PBEsol Fermi sheets at 295 K, with their orbits in a magnetic field, in our DFT code (12 atoms): 120 s on 16 vCPUs (Intel Xeon).", "LAK Fermi sheets at 295 K, with their orbits in a magnetic field, in our DFT code (12 atoms): 86 s on 16 vCPUs (AMD EPYC).", "HSE06 Fermi sheets at 295 K, with their orbits in a magnetic field, in our DFT code (12 atoms): 275 s on 16 vCPUs (Intel Xeon).", "r²SCAN with spin–orbit coupling Fermi sheets at 295 K, with their orbits in a magnetic field, in our DFT code (12 atoms): 337 s on 16 vCPUs (AMD EPYC)."]}